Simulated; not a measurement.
{"formula": "PuNiIr", "space_group": "Imma", "property": "orbital make-up of the electronic states", "method": {"name": "r²SCAN, with Löwdin's projections of the states", "program": "our DFT code", "known_error": "In our tests on 61 crystals, our DFT code and VASP agreed within 0.05 eV on a centre and 1 point on a share nine times in ten, but another choice of orbitals often changes a share by 10 to 60% of itself, and typically moves a centre by 0.1 eV, or by 0.3 for an early metal's d and 0.7 for a metal's p."}, "notes": ["Our DFT code projects the states on free atoms' orbitals, made orthogonal by Löwdin's method, and our own script averages over energy, so counts and shares are approximate.", "A shell's centre is the mean energy of the middle 80% of its filled states, over all its element's atoms, and its marks are the means around their 10% and 90% points. Its count includes its share of the bonds, so a formally empty shell has one too.", "Energies are from the Fermi level, and states are counted down to −12 eV, or −17 for Pu 6d. A shell may have gaps between its marks, so its centre is a mean and needn't be a level. Weight in a distant band can pull a mark far out, and the centre too.", "In reality the 5f states of Pu are much changed by spin–orbit coupling and by correlation, which are left out, so their figures are only a rough guide.", "Densities of states are of both spins, and are converged to about 5%, except beside narrow peaks and in dips. Those at the Fermi level are averaged over about 0.1 eV, so beside a steep edge they take in its tail.", "The rest of the states lies in shells that aren't named, such as most elements' outer s, or in no orbital, as between the atoms. Most metals' empty p shells aren't projected on, so their neighbours' counts and shares take in part of that weight.", "The d shell of Pu is wide enough to take in part of the neighbours' states, so its weight in the filled states and at the Fermi level can be too high.", "These states are calculated without spin–orbit coupling, which would split Ir 5d.", "The remaining notes are on the crystal's structure and ground state.", "A partly filled 5f shell has several states in r²SCAN, and a calculation can end in one that is up to 0.1 eV per atom above the lowest, with another gap and another ranking of the magnetic orders. In our tests, r²SCAN's volumes for metals with moments on plutonium ran from 6% too small to 10% too large.", "The ground state's moments on plutonium are the spins alone, without the orbital moments that spin–orbit coupling brings. The real moments on plutonium, and their order, may be quite different, and in many such metals they vanish.", "DFT can miss strong correlation in the 5f bands of plutonium, so the real states at the Fermi level may be quite different.", "r²SCAN can give a metal moments that are too large, or that the real one lacks, and can choose the wrong order."], "values": {"filled_shells": {"Pu 6d": {"electrons_per_atom": 2.6, "centre_eV": -3.25, "lower_mark_eV": -5.5, "upper_mark_eV": -0.8}, "Pu 5f": {"electrons_per_atom": 5.3, "centre_eV": -1.12, "lower_mark_eV": -2.6, "upper_mark_eV": -0.2}, "Ni 3d": {"electrons_per_atom": 8.8, "centre_eV": -1.93, "lower_mark_eV": -3.7, "upper_mark_eV": -0.7}, "Ir 5d": {"electrons_per_atom": 7.9, "centre_eV": -3.12, "lower_mark_eV": -5.0, "upper_mark_eV": -0.9}}, "states_at_the_fermi_level_per_eV_per_atom": 1.17, "mean_states_per_eV_per_atom_in_ranges_from_the_fermi_level": {"−1.5 to 0 eV": 2.08, "−0.3 to 0 eV": 1.51, "0 to 0.3 eV": 1.11, "0 to 1.5 eV": 0.97}, "shares_at_the_fermi_level_percent": {"Pu 5f": 45, "Ir 5d": 18, "Ni 3d": 17, "Pu 6d": 12, "the rest": 8}, "states_at_the_fermi_level_per_eV_per_atom_of_its_element": {"Pu 6d": 0.41, "Pu 5f": 1.59, "Ni 3d": 0.6, "Ir 5d": 0.62}}, "structure": {"cell": {"a": 5.099, "b": 5.365, "c": 7.268}, "sites": [["Pu", "4e", 0, 0.25, 0.623], ["Ni", "4c", 0.25, 0.25, 0.25], ["Ir", "4a", 0, 0, 0]], "relaxed_in": "r²SCAN", "starting_structure": "a calculated one from the Alexandria database"}, "ground_state": {"method": "r²SCAN", "program": "our DFT code", "energy_above_hull_meV_per_atom": 0, "magnetic_order": "ferrimagnetic"}, "notes_on_the_results": {"notes": ["Within 1.5 eV of the Fermi level the density of states, per eV and atom and averaged over about 0.1 eV, is highest (3.40) at −1.40 eV. It stays above half of that from −2.48 to −0.58 eV, which reaches beyond those 1.5 eV. Within 1.5 eV of the Fermi level it is lowest (0.59) at +1.35 eV."]}, "run_times": {"this_property": ["Our DFT code, r²SCAN single point with density of states (6 atoms, 9×9×9 k-mesh, 16×16×16 k-mesh for the density of states, spin-polarised): 87 s on 16 vCPUs (Intel Xeon)."]}}